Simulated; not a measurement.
{"formula": "Li4Zn2F9", "space_group": "P-3c1", "property": "magnetic ground state among collinear orders", "method": {"name": "r²SCAN", "program": "dft", "known_error": "On oxides and halides that come out as metals without a U in our tests, it told rightly whether a magnet has a net moment or is an antiferromagnet in 25 of 44, and gave moments to 32 of 38 that have no magnetic order. Its competing phases and elements may have used any of our builds. Put on one zero, their energies agreed within 0.13 meV per atom in nine of ten, but about one magnetic run in fifty ended in another state."}, "notes": ["The moments are spins alone, and a site's is that within a sphere whose radius is about 0.4 of its atom's shortest bond.", "A label such as F1 counts that element's sites, in the structure's order.", "Without a U, r²SCAN can turn an insulating oxide or halide with moments into a metal.", "r²SCAN can give a metal moments that are too large, or that the real one lacks, and can choose the wrong order."], "caution": "Some of these results are doubtful; see the notes after them.", "structure": {"cell": {"a": 4.999, "c": 13.636}, "sites": [["Li", "4d", "1/3", "2/3", 0.0159], ["Li", "4d", "1/3", "2/3", 0.3166], ["Zn", "4c", 0, 0, 0.1447], ["F", "6f", 0.2988, 0, 0.25], ["F", "12g", 0.0236, 0.3567, 0.9162]], "relaxed_in": "r²SCAN", "starting_structure": "a calculated one from the Alexandria database"}, "values": {"magnetic_order": "ferromagnetic", "kind_of_order_is_decided_in_this_method": false, "net_moment_μB_per_formula_unit": 1.0, "magnetisation_T": 0.079, "site_moments_μB": {"Zn": 0.15, "F1": 0.08, "F2": 0.08}, "spin_polarisation_at_fermi_level_percent": -100, "whole_band_gap_of_the_insulating_spin_eV": 7.18, "list_of_orders": [{"order": "parallel spins", "energy_meV_per_magnetic_atom": 0}, {"order": "no moments", "energy_meV_per_magnetic_atom": 34}]}, "ground_state": {"method": "r²SCAN", "program": "dft", "energy_above_hull_meV_per_atom": 29}, "notes_on_the_results": {"notes": ["A rougher run with slight opposed spins ended close enough in energy to parallel spins that those may not be the lowest, so the kind of order isn't decided.", "By their coarse meshes of k-points, the list's energies can be several meV off.", "The polarisation is averaged over about 0.1 eV, and is negative since it favours the minority spin.", "This is the lowest state found from seven collinear starts. The list's distances and energies, per Zn, are from rougher runs with fewer k-points, on the structure relaxed from parallel spins. With the full k-points, and relaxed only where that promised a gain, the best other state lies 34 meV per Zn higher. One rougher run, whose opposed spins are slight within the atomic spheres, ended 8.7 meV per Zn above parallel spins, and isn't counted among the other states. So parallel spins may lead by less or not at all.", "The ground state's Fermi level lies about 0.2 eV below a gap of about 6.8 eV, with 2 holes between them for every 30 atoms. It is a half-metal, with its gap in the majority spin."]}}